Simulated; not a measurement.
{"formula": "Zr4CuAl", "space_group": "P4/mcc", "property": "magnetic ground state among collinear orders", "method": {"name": "r²SCAN", "program": "dft", "known_error": "On metals with no moment on V to Ni or in an f shell in our tests, it told rightly whether a magnet has a net moment or is an antiferromagnet in 4 of 7, gave moments to 7 of 18 that have no magnetic order, and made weak magnets' moments several times too large. Its competing phases and elements may have used any of our builds. Put on one zero, their energies agreed within 0.13 meV per atom in nine of ten, but about one magnetic run in fifty ended in another state."}, "notes": ["The moments are spins alone, and a site's is that within a sphere whose radius is about 0.4 of its atom's shortest bond."], "caution": "Some of these results are doubtful; see the notes after them.", "values": {"magnetic_order": "ferromagnetic", "kind_of_order_is_decided_in_this_method": false, "net_moment_μB_per_formula_unit": 0.55, "magnetisation_T": 0.053, "site_moments_μB": {"Zr": 0.06}, "spin_polarisation_at_fermi_level_percent": -4, "list_of_orders": [{"order": "parallel spins", "energy_meV_per_magnetic_atom": 0}, {"order": "no moments", "energy_meV_per_magnetic_atom": 1.2}]}, "structure": {"cell": {"a": 6.813, "c": 5.18}, "sites": [["Zr", "8m", 0.1498, 0.3413, 0], ["Cu", "2a", 0, 0, 0.25], ["Al", "2c", 0.5, 0.5, 0.25]], "relaxed_in": "r²SCAN", "starting_structure": "a calculated one from the Alexandria database"}, "ground_state": {"method": "r²SCAN", "program": "dft", "energy_above_hull_meV_per_atom": 51}, "notes_on_the_results": {"notes": ["By their coarse meshes of k-points, the list's energies can be several meV off.", "The polarisation is averaged over about 0.1 eV, and is negative since it favours the minority spin.", "Another structure of this formula, one from Alexandria in space group I422, lies 23 meV per atom below the crystal.", "The magnetic order is undecided, since the lowest states are too close to rank with confidence. One of them has no moments, and the values are for another. DFT often gives a metal weak moments that the real one lacks, so this one's may not be real.", "No state is clearly lower than this one, of those found from eight collinear starts. The list's distances and energies, per Zr, are from rougher runs with fewer k-points, on the structure relaxed from parallel spins. With the two compared states relaxed and with the full k-points, the best other state lies 0.3 meV per Zr higher. One rougher run, whose opposed spins are slight within the atomic spheres, ended 0.1 meV per Zr above parallel spins, and isn't counted among the other states."]}}